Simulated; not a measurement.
{"formula": "Na2UF8", "space_group": "I4/mmm", "property": "quasiparticle band gap", "method": {"name": "G₀W₀ from r²SCAN with the DFT code's correction for the incomplete basis, without phonons or spin–orbit coupling, but for the values that name the coupling", "program": "The DFT code, with the basis correction from", "known_error": "In our tests on 2 compounds of Ce, G₀W₀ from r²SCAN with the basis correction and the self-energy's diagonal alone was 0.5 eV (382%) wider than the one measured band gap, of 0.13 eV. It lay 0.07 eV below one measured optical gap (2%), which an exciton can lower. Spin–orbit coupling was included in those tests. No compound of uranium was in those tests."}, "notes": ["For the gap with spin–orbit coupling, each band edge is moved as the coupling moves it in r²SCAN.", "Excitons absorb light below this gap: in our calculations on halides by 0.1 eV in a network with a narrow gap, as in PbI₂, and by 0.5 to 2.3 eV where the gap is wide or the complexes are separate, as in NaCl, LiF and Cs₂TiBr₆.", "Coordinates of k are in the reciprocal axes of the conventional cell.", "The remaining notes are on the crystal's structure and ground state.", "In our tests against measurement, r²SCAN bound uranium's fluorides and chlorides too strongly, by 0.06 to 0.24 eV per atom, and most at its highest valences."], "values": {"band_gap_eV": 6.26, "gap_type": "direct, or nearly so", "valence_top_at": "Γ", "conduction_bottom_at": "Γ", "least_direct_gap_eV": 6.26, "numerical_error_eV": 0.25, "quasiparticle_weight_at_valence_top": 0.73, "quasiparticle_weight_at_conduction_bottom": 0.72, "gap_between_the_same_states_in_r²SCAN_eV": 3.21, "gap_between_the_same_states_with_bare_exchange_eV": 20.4, "band_gap_with_spin_orbit_eV": 6.08, "gap_type_with_spin_orbit": "indirect, but nearly direct", "conduction_bottom_with_spin_orbit_at": "zone-boundary point k = (0.5, 0, 0.5)", "least_direct_gap_with_spin_orbit_eV": 6.13}, "structure": {"cell": {"a": 5.497, "c": 10.466}, "sites": [["Na", "4d", 0, 0.5, 0.25], ["U", "2a", 0, 0, 0], ["F", "16m", 0.2215, 0.2215, 0.1182]], "relaxed_in": "r²SCAN", "starting_structure": "a calculated one from the Materials Project"}, "ground_state": {"method": "r²SCAN", "program": "dft", "energy_above_hull_meV_per_atom": 0, "band_gap_eV": 3.21, "band_gap_with_spin_orbit_eV": 3.03, "magnetic_order": "none"}, "notes_on_the_results": {"notes": ["Other k-points, in another valley or along a flat band, lie so near an edge in energy that whether the gap is direct is too close to tell. Taken at face value, the valence band is 0.05 eV lower at a point near k = (0.29, 0, 0) than at Γ, and the conduction band is 0.02 eV higher at the zone-boundary point k = (0.5, 0, 0.5) than at Γ.", "On 32 k-points, with the screening and the empty bands cut off at 100 eV, G₀W₀'s gap is an unconverged 6.86 eV between the final edge states. Extrapolating the mesh, from 16 and 32 points, changes that by 0.00 eV. The DFT code's own correction for the incomplete basis, taken from two further runs on that finer mesh, one without it and one with it and with the program's own choice of bands and screening cutoff, changes it by −0.59 eV. The numerical error is about ±0.25 eV, mostly from the basis. The basis's share of that error isn't measured for this crystal, but is taken as 40% of the correction, and at least 0.25 eV.", "The compact f levels of uranium converge very slowly with the basis in GW, so where they form a band edge, the gap rests on the DFT code's correction for that basis, and may be off by a few tenths of an eV. Its accuracy isn't established for uranium, where the error may be larger.", "An empty f level of uranium may form the conduction bottom.", "As is usual, this G₀W₀ takes only the self-energy's diagonal, and linearises the quasiparticle equation. The weights Z are from the runs without the basis correction.", "The DFT code gives the quasiparticle levels and their correction for the basis, and our own scripts extrapolate them in k-points and interpolate them onto a denser mesh of k-points."]}, "run_times": {"this_property": ["G₀W₀@r²SCAN quasiparticle energies with their ground state, 2 runs (11 atoms, 403 bands, 100 eV screening cutoff): 16 s (16 k-points) and 28 s (32 k-points) on 4 vCPUs (Intel Xeon).", "r²SCAN single point with band energies (11 atoms, 75 k-points, bands at 6 k-points): 7 s on 4 vCPUs (Intel Xeon).", "G₀W₀@r²SCAN quasiparticle energies without the basis correction, with their ground state (11 atoms, 32 k-points, 403 bands, 100 eV screening cutoff): 19 s on 4 vCPUs (Intel Xeon).", "G₀W₀@r²SCAN quasiparticle energies with the basis correction, with their ground state (11 atoms, 32 k-points, 281 bands, 101 eV screening cutoff): 24 s on 4 vCPUs (Intel Xeon).", "r²SCAN+SOC single point with band energies (11 atoms, 75 k-points, with a search for the band edges over many further k-points): 6 s on 16 vCPUs (AMD EPYC).", "Together these used 7.9 vCPU-minutes."]}}